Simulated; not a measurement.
{"fragment": "cyclo[CH2CH2CH2CHCHCH]", "formula": "C6H9", "face": "Ru(0001)", "about": "Part of a network of reactions for the thermal atomic layer deposition of Ru on itself. The slab was cut from the crystal at rev-vdW-DF2's lattice (a = 2.711, c = 4.276 Å), and is 6.4 Å thick, with its lowest 50% of atoms held. In rev-vdW-DF2's tests of this slab with Cl, CO and an adatom, a finer k-mesh than the energies' moved an energy of adsorption by up to 0.01 eV (0.5%), a wider cell (where the site was the same) by 0.01 eV (0.6%), and more held layers by 0.07 eV (3.3%), where the percentages are of those energies' mean size.", "method": "Plane-wave PAW DFT. rev-vdW-DF2 made the structures and vibrations, from starts that learned potentials proposed, and r²SCAN+rVV10, optB88-vdW and RPBE are single points on those structures. optB88-vdW is close kin to rev-vdW-DF2, so their agreement shows little, and RPBE has no dispersion, so it binds large fragments too weakly. A star marks what is adsorbed. Each fragment is alone in its cell on a clean face, where a film that grows is crowded and rough. Energies are electronic, with no zero-point energy unless they say so. The slab is Ru64, with its lowest 32 atoms held, in a cell of 1.02 nm² by 25 Å, with a dipole correction. Its k-mesh is 2×2 shifted for structures and 3×3 shifted for energies, which are extrapolated from a Gaussian smearing of 0.2 eV. Each energy had a search for lower electronic states. rev-vdW-DF2's also tested for a magnet, and the other methods have spin only where it found one. Free molecules and solids were relaxed in rev-vdW-DF2 too, in cells and meshes of their own, and each method has one cutoff for them and the slab. Atoms count as bonded within 1.22 times the sum of their covalent radii plus 0.1 Å, and hollows of different stacking aren't told apart. Wavenumbers are with the slab held still, so by the reduced mass the stretch of a bond to one of its atoms is too low, by up to about half where that atom is much the lighter.", "search": "The learned potential PET-MAD relaxed 64 starts, which were made by docking it at random sites. It then tried 32 changes to the lowest. Another learned potential relaxed 96 more starts. DFT relaxed 4 of the proposed structures.", "known_errors": ["Against 9 binding energies of H, O and small molecules on Ru, Rh and Ir, derived from measurements, the mean absolute error was 0.33 eV (29% of the mean size) in rev-vdW-DF2, 0.49 (43%) in r²SCAN+rVV10, 0.33 (29%) in optB88-vdW and 0.29 (25%) in RPBE. In rev-vdW-DF2, all of them were too strong. RPBE's error is mostly that of NH₃ and two alkanes, which it binds too weakly or not at all. In rev-vdW-DF2, 7 differences between them of over 0.2 eV (0.61 on average) were 25% off, and 100% had the right sign. So rev-vdW-DF2 missed our pass mark (0.2 eV and 25%, with differences under 50% off and 85% right in sign). Trends between faces are barely tested. No measured case had a halogen, a precursor or a large ligand, or was on Mo or a compound.", "A random 75 early fragments were searched again, about three times as hard and from another seed. In rev-vdW-DF2 that found a state over 0.1 eV lower (3% of a mean formation energy) in 6 of them, by at most 0.8 eV. The larger ones among them had had about 50 to 65 starts on PET-MAD, where later ones have 112."], "first_starts_that_became_something_else_on_PET-MAD": {"cyclo[CCH2CH2CH2CHCH]* + H*": 2, "[CH]1[CH]2[CH2][CH2][CH2][CH]12*": 2}, "formation_energy_eV": {"reaction": "6 CH4(g) → cyclo[CH2CH2CH2CHCHCH]* + 7.5 H2(g)", "rev-vdW-DF2": 3.72, "r²SCAN+rVV10": 4.12, "optB88-vdW": 3.81, "RPBE": 6.12, "range": "2.40 eV, 54% of their mean size (0.40 eV without RPBE)", "signs": "agree"}, "in_rev-vdW-DF2": {"bonded": "C to 3 Ru; C to 1 Ru (×2); H to 1 Ru", "bonds_to_the_slab_Å": {"C1–Ru(s)": [2.48, 2.49, 2.5], "C3–Ru(s)": [2.17], "H9–Ru(s)": [2.0], "C14–Ru(s)": [2.18]}, "own_bonds_Å": {"C1–C3": 1.45, "C3–C5": 1.52, "C5–C8": 1.52, "C8–C11": 1.52, "C1–C14": 1.45, "C11–C14": 1.52}, "bader_charge_e": -0.26, "bader_charges_e": {"C1": -0.17, "C3": -0.12, "C5": 0.05, "C8": 0.04, "C11": 0.05, "C14": -0.12}, "work_function_eV": {"clean": 5.3, "with_it": 4.31}, "d_band_centre_of_the_bonded_atoms_when_clean_eV": -1.46, "largest_move_of_a_slab_atom_Å": 0.06, "wavenumbers_cm-1": "76 79 116 190 196 284 346 383 462 503 520 643 772 789 804 833 877 888 941 995 1011 1054 1059 1088 1104 1147 1214 1231 1270 1303 1317 1351 1361 1383 1407 1416 2560 2570 2871 2876 2923 2924 2966 2982 2983", "poses_and_their_eV_above_it_on_the_structures_mesh": [["C to 3 Ru; C to 1 Ru (×2); H to 1 Ru", 0.0], ["C to 3 Ru; H to 1 Ru (×2); C to 1 Ru (×2)", 0.05], ["C to 2 Ru; C to 1 Ru (×2)", 0.17], ["C to 2 Ru (×3); H to 1 Ru", 0.43]], "structure_Å": "C1 0.00 0.00 1.95; H2 0.98 0.57 1.99; C3 0.09 -1.42 2.21; H4 1.10 -1.77 2.46; C5 -0.99 -2.05 3.08; H6 -1.09 -3.12 2.86; H7 -0.66 -1.98 4.14; C8 -2.35 -1.36 2.96; H9 -2.85 -1.64 1.99; H10 -3.06 -1.77 3.70; C11 -2.27 0.16 3.09; H12 -2.04 0.41 4.14; H13 -3.25 0.61 2.87; C14 -1.19 0.78 2.22; H15 -0.99 1.83 2.46; Ru(s) 1.36 0.78 0.01; Ru(s) -0.02 -1.61 0.05; Ru(s) -1.40 0.77 0.05; Ru(s) -2.76 -1.60 -0.01"}, "run_times": ["a search for a fragment's poses with the learned potential PET-MAD (79 atoms): 223 s on 16 vCPUs (AMD EPYC).", "relaxations with a learned potential, and not DFT (79 atoms): 12 s on one shared H100.", "rev-vdW-DF2 relaxation of a slab, 5 runs (64 to 79 atoms): 29 to 136 s each on 16 vCPUs (AMD EPYC).", "rev-vdW-DF2 single point on a slab, with a search for lower electronic states, 3 runs (64 to 79 atoms): 18 to 319 s each on 16 vCPUs (AMD EPYC).", "r²SCAN+rVV10 single point on a slab, with a search for lower electronic states, 2 runs (64 to 79 atoms): 115 to 144 s each on 16 vCPUs (AMD EPYC).", "optB88-vdW single point on a slab, with a search for lower electronic states, 2 runs (64 to 79 atoms): 35 to 72 s each on 16 vCPUs (AMD EPYC).", "RPBE single point on a slab, with a search for lower electronic states, 2 runs (64 to 79 atoms): 31 to 52 s each on 16 vCPUs (AMD EPYC).", "rev-vdW-DF2 force constants of an adsorbate by finite differences in the DFT code, 3 runs (79 atoms): 367 to 407 s each on 16 vCPUs (AMD EPYC)."]}